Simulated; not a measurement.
{"formula": "Y3AgO6", "space_group": "P-1", "property": "spin–orbit splittings at the band edges", "method": {"name": "r²SCAN with spin–orbit coupling", "program": "dft", "known_error": "In our tests on 11 semiconductors with no atom heavier than tellurium, r²SCAN's split-off energies were typically 5% under the measured ones (in Carrier and Wei, arXiv:cond-mat/0403409), while its gaps are usually too narrow, and its spin splittings have had only one test against measurement (Sakano et al., arXiv:1205.3005)."}, "notes": ["The bands, and so the gap, were made self-consistent with spin–orbit coupling, with no atom moved.", "The crystal has an inversion, which with time reversal keeps every level twofold, so no band's spins are split.", "Coordinates of k are in the reciprocal axes of the conventional cell.", "The remaining notes are on the crystal's structure and ground state.", "In our tests on oxides and fluorides of Cu or Ag that is beyond divalent, the gap in r²SCAN was typically 45 to 65% narrower than HSE06's, which may itself be too wide."], "values": {"r²SCAN_gap_without_the_coupling_eV": 1.43, "r²SCAN_gap_with_the_coupling_eV": 1.44, "valence_top_at": "near k = (0.17, 0.02, 0.33)", "conduction_bottom_at": "zone-boundary point k = (0, 0.5, 0)", "valence_spin_splitting_meV": 0, "valence_spin_splitting_coefficient_α_eV_Å": 0, "conduction_spin_splitting_meV": 0, "conduction_spin_splitting_coefficient_α_eV_Å": 0}, "structure": {"cell": {"a": 3.565, "b": 5.534, "c": 7.016, "alpha": 90.11, "beta": 102.85, "gamma": 91.29}, "sites": [["Ag", "1a", 0, 0, 0], ["Y", "1b", 0, 0, 0.5], ["Y", "2i", 0.3862, 0.4685, 0.2351], ["O", "2i", 0.1296, 0.8002, 0.7879], ["O", "2i", 0.1662, 0.3134, 0.8935], ["O", "2i", 0.4773, 0.7436, 0.4714]], "relaxed_in": "r²SCAN", "starting_structure": "a guess, made by putting other elements into another crystal's structure, and relaxing or resizing it with learned potentials"}, "ground_state": {"method": "r²SCAN", "program": "dft", "energy_above_hull_meV_per_atom": 0, "magnetic_order": "none"}, "notes_on_the_results": {"notes": ["Without the coupling, neither edge is a threefold level that lies clear of the other bands, so no split-off energy is given."]}, "run_times": {"this_property": ["r²SCAN+SOC single point with band energies (10 atoms, 72 k-points, with a search for the band edges over many further k-points): 10 s on 16 vCPUs (AMD EPYC)."]}}